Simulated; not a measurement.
{"material": "amorphous Ba₀.₇B₀.₃O₁.₁₅ on 4H-SiC", "family": "amorphous insulators on GaN and silicon carbide", "design": {"channel": "4H-SiC", "host": "Ba", "guest": "B", "share": 0.3, "nitrogen": 0}, "what": "one periodic stack of amorphous Ba₀.₇B₀.₃O₁.₁₅ and 4H-SiC(0001), with two interfaces", "formula": "Ba28B12C120H24O58Si120", "method": "Quenched from the melt with the learned potential PET-MAD, and partly relaxed in r²SCAN with the channel's inner planes held. The barriers use this stack's line-up, HSE06 edges for the channel, and dielectric-dependent PBE0 edges for the vibrating glass. The channel is two mirrored halves, whose backs are capped with hydrogen and face each other across a gap.", "check_against_measurements": {"summary": "Barriers for holes were compared with 18 photoemission values from three groups, mostly of simple oxides on GaN. A change of insulator within one group's values was 0.63 eV off, against 1.03 eV for predicting no change, but among the metal oxides alone it was hardly better than predicting no change. Barriers for electrons failed the same check (1.6 eV off, no better than no change), and oxynitrides, the interface's own dipole and the other properties are unchecked.", "properties": {"barrier for holes": {"bar": "missed, with an error in a change of 0.63 eV, where 0.5 was allowed and predicting no change gives 1.03", "least_change_taken_as_resolved": "0.65 eV"}}, "failed": {"barrier for electrons": "an error in a change of 1.63 eV, against a bar of 0.50 and 1.60 for predicting no change"}}, "known_limit": "Against 12 measured cases on GaN and SiC, ten of this method's conduction edges were within about 0.8 eV, as often high as low. MgO's was about 3 eV too low, and that of an oxide of Al and Ti 1.5 eV too high. So a change in the barrier for electrons between insulators was no better than predicting none.", "caveats": ["By our own rule, a cell is partly crystallised if its cations' strongest Bragg peak is over half a perfect crystal's. Glassy ones have 0.15 to 0.4 of it, and some lie between.", "The hybrid's gaps of these glasses can miss those of real films by about 2 eV either way. Silica's is 9.9 eV against a measured 8.9 (Afanas'ev and Stesmans, 2000), and MgO's barriers on GaN are 2.3 eV for holes and 0.1 for electrons, against a measured 1.2 and 2.8 (Supardan and colleagues, 2019)."], "quench_ps": 13.8, "partly_crystallised": false, "strongest_bragg_peak_of_the_cations": 0.196, "barriers_ev": {"electrons": -0.413, "holes": 2.348}, "r2scan_gap_at_one_k_point_ev": 1.585, "largest_force_left_ev_angstrom": 0.298, "structure_from_learned_potential": {"lattice_angstrom": [[9.228, 5.328, 0.0], [-9.228, 5.328, 0.0], [0.0, 0.0, 49.277]], "sites_fractional": [["Si", 0.9992, 0.499, 0.5586], ["Si", 0.1661, 0.8353, 0.5587], ["Si", 0.0002, 0.0095, 0.5576], ["Si", 0.172, 0.3412, 0.5555], ["Si", 0.3308, 0.666, 0.5551], ["Si", 0.3352, 0.1729, 0.5581], ["Si", 0.4944, 0.5051, 0.5544], ["Si", 0.6701, 0.8343, 0.5563], ["Si", 0.502, 0.0081, 0.5558], ["Si", 0.666, 0.3318, 0.5565], ["Si", 0.8304, 0.6719, 0.5565], ["Si", 0.8247, 0.166, 0.5546], ["C", 0.1642, 0.668, 0.5444], ["C", 0.332, 0.0027, 0.5446], ["C", 0.1688, 0.1717, 0.544], ["C", 0.3317, 0.5039, 0.5409], ["C", 0.5015, 0.8368, 0.545], ["C", 0.5014, 0.3383, 0.5442], ["C", 0.6654, 0.6686, 0.5428], ["C", 0.8316, 0.0017, 0.5433], ["C", 0.6639, 0.1698, 0.5412], ["C", 0.8331, 0.5034, 0.5453], ["C", 0.9998, 0.8382, 0.545], ["C", 0.9985, 0.333, 0.5442], ["Si", 0.1657, 0.6667, 0.5057], ["Si", 0.3326, 0.0004, 0.5058], ["Si", 0.1671, 0.1673, 0.5055], ["Si", 0.3327, 0.5003, 0.5039], ["Si", 0.5005, 0.8341, 0.5055], ["Si", 0.5001, 0.3337, 0.5055], ["Si", 0.6667, 0.6671, 0.5047], ["Si", 0.8332, 0.0001, 0.5051], ["Si", 0.6659, 0.1672, 0.5042], ["Si", 0.8335, 0.5007, 0.5059], ["Si", 0.0004, 0.8344, 0.5059], ["Si", 1.0, 0.3336, 0.5055], ["C", 0.1667, 0.5, 0.4924], ["C", 0.3333, 0.8333, 0.4924], ["C", 0.1667, 1.0, 0.4924], ["C", 0.3333, 0.3333, 0.4924], ["C", 0.5, 0.6667, 0.4924], ["C", 0.5, 0.1667, 0.4924], ["C", 0.6667, 0.5, 0.4924], ["C", 0.8333, 0.8333, 0.4924], ["C", 0.6667, 1.0, 0.4924], ["C", 0.8333, 0.3333, 0.4924], ["C", 0.0, 0.6667, 0.4924], ["C", 0.0, 0.1667, 0.4924], ["Si", 0.1667, 0.5, 0.4539], ["Si", 0.3333, 0.8333, 0.4539], ["Si", 0.1667, 1.0, 0.4539], ["Si", 0.3333, 0.3333, 0.4539], ["Si", 0.5, 0.6667, 0.4539], ["Si", 0.5, 0.1667, 0.4539], ["Si", 0.6667, 0.5, 0.4539], ["Si", 0.8333, 0.8333, 0.4539], ["Si", 0.6667, 1.0, 0.4539], ["Si", 0.8333, 0.3333, 0.4539], ["Si", 0.0, 0.6667, 0.4539], ["Si", 0.0, 0.1667, 0.4539], ["C", 0.1667, 0.6667, 0.4411], ["C", 0.3333, 0.0, 0.4411], ["C", 0.1667, 0.1667, 0.4411], ["C", 0.3333, 0.5, 0.4411], ["C", 0.5, 0.8333, 0.4411], ["C", 0.5, 0.3333, 0.4411], ["C", 0.6667, 0.6667, 0.4411], ["C", 0.8333, 0.0, 0.4411], ["C", 0.6667, 0.1667, 0.4411], ["C", 0.8333, 0.5, 0.4411], ["C", 0.0, 0.8333, 0.4411], ["C", 0.0, 0.3333, 0.4411], ["Si", 0.1667, 0.6667, 0.4028], ["Si", 0.3333, 0.0, 0.4028], ["Si", 0.1667, 0.1667, 0.4028], ["Si", 0.3333, 0.5, 0.4028], ["Si", 0.5, 0.8333, 0.4028], ["Si", 0.5, 0.3333, 0.4028], ["Si", 0.6667, 0.6667, 0.4028], ["Si", 0.8333, 0.0, 0.4028], ["Si", 0.6667, 0.1667, 0.4028], ["Si", 0.8333, 0.5, 0.4028], ["Si", 0.0, 0.8333, 0.4028], ["Si", 0.0, 0.3333, 0.4028], ["C", 1.0, 0.5, 0.3902], ["C", 0.1667, 0.8333, 0.3902], ["C", 0.0, 0.0, 0.3902], ["C", 0.1667, 0.3333, 0.3902], ["C", 0.3333, 0.6667, 0.3902], ["C", 0.3333, 0.1667, 0.3902], ["C", 0.5, 0.5, 0.3902], ["C", 0.6667, 0.8333, 0.3902], ["C", 0.5, 1.0, 0.3902], ["C", 0.6667, 0.3333, 0.3902], ["C", 0.8333, 0.6667, 0.3902], ["C", 0.8333, 0.1667, 0.3902], ["Si", 1.0, 0.5, 0.3517], ["Si", 0.1667, 0.8333, 0.3517], ["Si", 0.0, 0.0, 0.3517], ["Si", 0.1667, 0.3333, 0.3517], ["Si", 0.3333, 0.6667, 0.3517], ["Si", 0.3333, 0.1667, 0.3517], ["Si", 0.5, 0.5, 0.3517], ["Si", 0.6667, 0.8333, 0.3517], ["Si", 0.5, 1.0, 0.3517], ["Si", 0.6667, 0.3333, 0.3517], ["Si", 0.8333, 0.6667, 0.3517], ["Si", 0.8333, 0.1667, 0.3517], ["C", 0.1667, 0.6667, 0.3389], ["C", 0.3333, 0.0, 0.3389], ["C", 0.1667, 0.1667, 0.3389], ["C", 0.3333, 0.5, 0.3389], ["C", 0.5, 0.8333, 0.3389], ["C", 0.5, 0.3333, 0.3389], ["C", 0.6667, 0.6667, 0.3389], ["C", 0.8333, 0.0, 0.3389], ["C", 0.6667, 0.1667, 0.3389], ["C", 0.8333, 0.5, 0.3389], ["C", 0.0, 0.8333, 0.3389], ["C", 0.0, 0.3333, 0.3389], ["H", 0.1667, 0.6667, 0.3172], ["H", 0.3333, 0.0, 0.3172], ["H", 0.1667, 0.1667, 0.3172], ["H", 0.3333, 0.5, 0.3172], ["H", 0.5, 0.8333, 0.3172], ["H", 0.5, 0.3333, 0.3172], ["H", 0.6667, 0.6667, 0.3172], ["H", 0.8333, 0.0, 0.3172], ["H", 0.6667, 0.1667, 0.3172], ["H", 0.8333, 0.5, 0.3172], ["H", 0.0, 0.8333, 0.3172], ["H", 0.0, 0.3333, 0.3172], ["Si", 0.9974, 0.4995, 0.9992], ["Si", 0.1711, 0.8314, 0.0007], ["Si", 0.009, 0.0046, 0.9963], ["Si", 0.1674, 0.3368, 0.9983], ["Si", 0.3322, 0.6696, 0.0015], ["Si", 0.3408, 0.1674, 0.9983], ["Si", 0.5026, 0.504, 0.9974], ["Si", 0.6692, 0.8347, 0.9976], ["Si", 0.5057, 0.0026, 0.0003], ["Si", 0.6677, 0.336, 0.0089], ["Si", 0.8345, 0.6718, 0.9981], ["Si", 0.8347, 0.166, 0.0012], ["C", 0.1641, 0.6639, 0.0137], ["C", 0.3375, 0.0002, 0.0124], ["C", 0.1729, 0.1706, 0.0113], ["C", 0.3357, 0.5029, 0.0118], ["C", 0.5025, 0.8357, 0.0127], ["C", 0.501, 0.3369, 0.0129], ["C", 0.6676, 0.6682, 0.0118], ["C", 0.8379, 0.0005, 0.0116], ["C", 0.6685, 0.1681, 0.0142], ["C", 0.8342, 0.5039, 0.0132], ["C", 0.0043, 0.8356, 0.0114], ["C", 0.9996, 0.3339, 0.0126], ["Si", 0.166, 0.6659, 0.0514], ["Si", 0.3334, 0.9997, 0.0508], ["Si", 0.1672, 0.1668, 0.0499], ["Si", 0.3341, 0.5005, 0.0504], ["Si", 0.5005, 0.8335, 0.0509], ["Si", 0.4989, 0.3344, 0.0517], ["Si", 0.6667, 0.6673, 0.0501], ["Si", 0.835, 0.9996, 0.0502], ["Si", 0.6668, 0.1659, 0.0525], ["Si", 0.8344, 0.5019, 0.0518], ["Si", 0.0005, 0.8344, 0.0502], ["Si", 0.0007, 0.3334, 0.0508], ["C", 0.1667, 0.5, 0.0638], ["C", 0.3333, 0.8333, 0.0638], ["C", 0.1667, 1.0, 0.0638], ["C", 0.3333, 0.3333, 0.0638], ["C", 0.5, 0.6667, 0.0638], ["C", 0.5, 0.1667, 0.0638], ["C", 0.6667, 0.5, 0.0638], ["C", 0.8333, 0.8333, 0.0638], ["C", 0.6667, 1.0, 0.0638], ["C", 0.8333, 0.3333, 0.0638], ["C", 0.0, 0.6667, 0.0638], ["C", 0.0, 0.1667, 0.0638], ["Si", 0.1667, 0.5, 0.1022], ["Si", 0.3333, 0.8333, 0.1022], ["Si", 0.1667, 1.0, 0.1022], ["Si", 0.3333, 0.3333, 0.1022], ["Si", 0.5, 0.6667, 0.1022], ["Si", 0.5, 0.1667, 0.1022], ["Si", 0.6667, 0.5, 0.1022], ["Si", 0.8333, 0.8333, 0.1022], ["Si", 0.6667, 1.0, 0.1022], ["Si", 0.8333, 0.3333, 0.1022], ["Si", 0.0, 0.6667, 0.1022], ["Si", 0.0, 0.1667, 0.1022], ["C", 0.1667, 0.6667, 0.115], ["C", 0.3333, 0.0, 0.115], ["C", 0.1667, 0.1667, 0.115], ["C", 0.3333, 0.5, 0.115], ["C", 0.5, 0.8333, 0.115], ["C", 0.5, 0.3333, 0.115], ["C", 0.6667, 0.6667, 0.115], ["C", 0.8333, 0.0, 0.115], ["C", 0.6667, 0.1667, 0.115], ["C", 0.8333, 0.5, 0.115], ["C", 0.0, 0.8333, 0.115], ["C", 0.0, 0.3333, 0.115], ["Si", 0.1667, 0.6667, 0.1533], ["Si", 0.3333, 0.0, 0.1533], ["Si", 0.1667, 0.1667, 0.1533], ["Si", 0.3333, 0.5, 0.1533], ["Si", 0.5, 0.8333, 0.1533], ["Si", 0.5, 0.3333, 0.1533], ["Si", 0.6667, 0.6667, 0.1533], ["Si", 0.8333, 0.0, 0.1533], ["Si", 0.6667, 0.1667, 0.1533], ["Si", 0.8333, 0.5, 0.1533], ["Si", 0.0, 0.8333, 0.1533], ["Si", 0.0, 0.3333, 0.1533], ["C", 1.0, 0.5, 0.166], ["C", 0.1667, 0.8333, 0.166], ["C", 0.0, 0.0, 0.166], ["C", 0.1667, 0.3333, 0.166], ["C", 0.3333, 0.6667, 0.166], ["C", 0.3333, 0.1667, 0.166], ["C", 0.5, 0.5, 0.166], ["C", 0.6667, 0.8333, 0.166], ["C", 0.5, 1.0, 0.166], ["C", 0.6667, 0.3333, 0.166], ["C", 0.8333, 0.6667, 0.166], ["C", 0.8333, 0.1667, 0.166], ["Si", 1.0, 0.5, 0.2044], ["Si", 0.1667, 0.8333, 0.2044], ["Si", 0.0, 0.0, 0.2044], ["Si", 0.1667, 0.3333, 0.2044], ["Si", 0.3333, 0.6667, 0.2044], ["Si", 0.3333, 0.1667, 0.2044], ["Si", 0.5, 0.5, 0.2044], ["Si", 0.6667, 0.8333, 0.2044], ["Si", 0.5, 1.0, 0.2044], ["Si", 0.6667, 0.3333, 0.2044], ["Si", 0.8333, 0.6667, 0.2044], ["Si", 0.8333, 0.1667, 0.2044], ["C", 0.1667, 0.6667, 0.2172], ["C", 0.3333, 0.0, 0.2172], ["C", 0.1667, 0.1667, 0.2172], ["C", 0.3333, 0.5, 0.2172], ["C", 0.5, 0.8333, 0.2172], ["C", 0.5, 0.3333, 0.2172], ["C", 0.6667, 0.6667, 0.2172], ["C", 0.8333, 0.0, 0.2172], ["C", 0.6667, 0.1667, 0.2172], ["C", 0.8333, 0.5, 0.2172], ["C", 0.0, 0.8333, 0.2172], ["C", 0.0, 0.3333, 0.2172], ["H", 0.1667, 0.6667, 0.2389], ["H", 0.3333, 0.0, 0.2389], ["H", 0.1667, 0.1667, 0.2389], ["H", 0.3333, 0.5, 0.2389], ["H", 0.5, 0.8333, 0.2389], ["H", 0.5, 0.3333, 0.2389], ["H", 0.6667, 0.6667, 0.2389], ["H", 0.8333, 0.0, 0.2389], ["H", 0.6667, 0.1667, 0.2389], ["H", 0.8333, 0.5, 0.2389], ["H", 0.0, 0.8333, 0.2389], ["H", 0.0, 0.3333, 0.2389], ["B", 0.2599, 0.7547, 0.9532], ["Ba", 0.3048, 0.6257, 0.7655], ["O", 0.657, 0.7972, 0.7172], ["O", 0.5736, 0.9031, 0.8637], ["O", 0.3199, 0.6848, 0.968], ["O", 0.0111, 0.534, 0.7649], ["O", 0.8133, 0.6845, 0.5905], ["B", 0.618, 0.1072, 0.7787], ["O", 0.8342, 0.6659, 0.9657], ["O", 0.5778, 0.2255, 0.8608], ["O", 0.6821, 0.1778, 0.9305], ["O", 0.5403, 0.0258, 0.9671], ["O", 0.2494, 0.0523, 0.8946], ["O", 0.5268, 0.0336, 0.589], ["O", 0.6735, 0.163, 0.6285], ["O", 0.6641, 0.3015, 0.5896], ["O", 0.5061, 0.7089, 0.8007], ["O", 0.3404, 0.5178, 0.6275], ["Ba", 0.4854, 0.8415, 0.6243], ["B", 0.6545, 0.3443, 0.8444], ["O", 0.9789, 0.5013, 0.9671], ["B", 0.0086, 0.9925, 0.8209], ["Ba", 0.5811, 0.6657, 0.8468], ["O", 0.283, 0.8243, 0.7378], ["O", 0.9625, 0.468, 0.6715], ["B", 0.0416, 0.6658, 0.7765], ["O", 0.2715, 0.7613, 0.9263], ["Ba", 0.0281, 0.8167, 0.9277], ["O", 0.6866, 0.8233, 0.5903], ["O", 0.1519, 0.7315, 0.7954], ["O", 0.2948, 0.5847, 0.8588], ["O", 0.144, 0.0544, 0.8173], ["Ba", 0.4903, 0.6779, 0.9314], ["Ba", 0.5301, 0.5232, 0.7171], ["Ba", 0.7408, 0.4597, 0.7877], ["O", 0.9593, 0.729, 0.7691], ["O", 0.3322, 0.645, 0.5883], ["O", 0.2796, 0.7714, 0.6699], ["O", 0.3754, 0.1758, 0.9667], ["B", 0.2588, 0.8899, 0.6726], ["B", 0.3322, 0.5137, 0.5991], ["O", 0.1173, 0.8688, 0.6745], ["O", 0.3436, 0.1866, 0.5908], ["Ba", 0.4974, 0.9166, 0.7096], ["Ba", 0.0372, 0.6564, 0.7134], ["Ba", 0.3292, 0.2298, 0.8585], ["Ba", 0.8792, 0.9215, 0.6822], ["Ba", 0.2434, 0.2236, 0.933], ["Ba", 0.9966, 0.6422, 0.6274], ["Ba", 0.213, 0.4827, 0.6725], ["Ba", 0.6997, 0.4392, 0.9388], ["B", 0.6731, 0.1176, 0.9548], ["O", 0.5831, 0.1929, 0.7602], ["Ba", 0.9768, 0.2688, 0.7374], ["O", 0.8737, 0.9354, 0.8239], ["B", 0.7665, 0.7714, 0.6048], ["O", 0.1947, 0.8216, 0.9673], ["O", 0.8045, 0.162, 0.9682], ["O", 0.7933, 0.3797, 0.835], ["O", 0.7877, 0.1567, 0.5871], ["O", 0.2035, 0.3768, 0.5884], ["Ba", 0.5144, 0.3944, 0.6242], ["Ba", 0.1627, 0.0275, 0.6235], ["Ba", 0.0181, 0.5475, 0.8653], ["O", 0.7475, 0.1126, 0.7766], ["O", 0.1277, 0.3803, 0.8852], ["O", 0.0755, 0.1676, 0.6634], ["B", 0.6622, 0.2657, 0.7361], ["O", 0.995, 0.4872, 0.5913], ["O", 0.4857, 0.3802, 0.6766], ["O", 0.5957, 0.4255, 0.8343], ["O", 0.7035, 0.1916, 0.7192], ["O", 0.0006, 0.0509, 0.7305], ["O", 0.0268, 0.0082, 0.9639], ["O", 0.5161, 0.0408, 0.7982], ["Ba", 0.742, 0.1064, 0.8365], ["O", 0.7856, 0.7858, 0.6318], ["Ba", 0.9787, 0.2576, 0.6218], ["Ba", 0.7952, 0.8811, 0.7628], ["O", 0.6876, 0.4023, 0.7322], ["O", 0.4997, 0.4948, 0.9646], ["O", 0.1577, 0.3458, 0.966], ["Ba", 0.9842, 0.3533, 0.9305], ["B", 0.2685, 0.4779, 0.8777], ["B", 0.6631, 0.167, 0.6001], ["O", 0.6597, 0.8333, 0.9654], ["O", 0.9007, 0.5568, 0.9049], ["O", 0.4699, 0.5197, 0.587], ["O", 0.9951, 0.0267, 0.5901], ["Ba", 0.6831, 0.2926, 0.6733], ["O", 0.165, 0.8327, 0.5918], ["Ba", 0.2461, 0.1639, 0.6968], ["O", 0.3764, 0.0281, 0.6741], ["Ba", 0.2567, 0.9834, 0.7716], ["Ba", 0.373, 0.8097, 0.8292], ["Ba", 0.4618, 0.01, 0.9001], ["O", 0.2548, 0.4512, 0.7236], ["O", 0.3855, 0.4679, 0.8882]]}, "structure_after_r2scan": {"lattice_angstrom": [[9.228, 5.328, 0.0], [-9.228, 5.328, 0.0], [0.0, 0.0, 49.277]], "sites_fractional": [["Si", 0.9984, 0.4959, 0.5584], ["Si", 0.165, 0.8322, 0.5586], ["Si", 0.9996, 0.0063, 0.5577], ["Si", 0.1704, 0.3374, 0.5552], ["Si", 0.3296, 0.6624, 0.5554], ["Si", 0.3349, 0.1703, 0.5579], ["Si", 0.4934, 0.5019, 0.5544], ["Si", 0.6692, 0.8317, 0.5558], ["Si", 0.5004, 0.0039, 0.5556], ["Si", 0.6655, 0.3284, 0.5562], ["Si", 0.8291, 0.6684, 0.5563], ["Si", 0.8243, 0.1631, 0.5543], ["C", 0.1639, 0.6655, 0.5445], ["C", 0.3311, 0.0, 0.5447], ["C", 0.168, 0.1686, 0.544], ["C", 0.3309, 0.5012, 0.541], ["C", 0.4999, 0.8332, 0.545], ["C", 0.5012, 0.336, 0.5443], ["C", 0.6641, 0.6655, 0.5428], ["C", 0.8315, 0.9994, 0.5433], ["C", 0.663, 0.1664, 0.5412], ["C", 0.8324, 0.5007, 0.5453], ["C", 0.9985, 0.8352, 0.5451], ["C", 0.9976, 0.3303, 0.5441], ["Si", 0.1657, 0.6663, 0.5058], ["Si", 0.3325, 0.9999, 0.5058], ["Si", 0.1669, 0.1667, 0.5055], ["Si", 0.3325, 0.4999, 0.504], ["Si", 0.5002, 0.8333, 0.5055], ["Si", 0.5002, 0.3335, 0.5054], ["Si", 0.6664, 0.6665, 0.5047], ["Si", 0.8332, 0.9997, 0.505], ["Si", 0.6657, 0.1667, 0.5041], ["Si", 0.8333, 0.5003, 0.5058], ["Si", 0.0002, 0.8339, 0.506], ["Si", 0.9998, 0.3329, 0.5054], ["C", 0.1667, 0.5, 0.4924], ["C", 0.3333, 0.8333, 0.4924], ["C", 0.1667, 1.0, 0.4924], ["C", 0.3333, 0.3333, 0.4924], ["C", 0.5, 0.6667, 0.4924], ["C", 0.5, 0.1667, 0.4924], ["C", 0.6667, 0.5, 0.4924], ["C", 0.8333, 0.8333, 0.4924], ["C", 0.6667, 1.0, 0.4924], ["C", 0.8333, 0.3333, 0.4924], ["C", 0.0, 0.6667, 0.4924], ["C", 0.0, 0.1667, 0.4924], ["Si", 0.1667, 0.5, 0.4539], ["Si", 0.3333, 0.8333, 0.4539], ["Si", 0.1667, 1.0, 0.4539], ["Si", 0.3333, 0.3333, 0.4539], ["Si", 0.5, 0.6667, 0.4539], ["Si", 0.5, 0.1667, 0.4539], ["Si", 0.6667, 0.5, 0.4539], ["Si", 0.8333, 0.8333, 0.4539], ["Si", 0.6667, 1.0, 0.4539], ["Si", 0.8333, 0.3333, 0.4539], ["Si", 0.0, 0.6667, 0.4539], ["Si", 0.0, 0.1667, 0.4539], ["C", 0.1667, 0.6667, 0.4411], ["C", 0.3333, 0.0, 0.4411], ["C", 0.1667, 0.1667, 0.4411], ["C", 0.3333, 0.5, 0.4411], ["C", 0.5, 0.8333, 0.4411], ["C", 0.5, 0.3333, 0.4411], ["C", 0.6667, 0.6667, 0.4411], ["C", 0.8333, 0.0, 0.4411], ["C", 0.6667, 0.1667, 0.4411], ["C", 0.8333, 0.5, 0.4411], ["C", 0.0, 0.8333, 0.4411], ["C", 0.0, 0.3333, 0.4411], ["Si", 0.1667, 0.6667, 0.4028], ["Si", 0.3333, 0.0, 0.4028], ["Si", 0.1667, 0.1667, 0.4028], ["Si", 0.3333, 0.5, 0.4028], ["Si", 0.5, 0.8333, 0.4028], ["Si", 0.5, 0.3333, 0.4028], ["Si", 0.6667, 0.6667, 0.4028], ["Si", 0.8333, 0.0, 0.4028], ["Si", 0.6667, 0.1667, 0.4028], ["Si", 0.8333, 0.5, 0.4028], ["Si", 0.0, 0.8333, 0.4028], ["Si", 0.0, 0.3333, 0.4028], ["C", 1.0, 0.5, 0.3902], ["C", 0.1667, 0.8333, 0.3902], ["C", 0.0, 0.0, 0.3902], ["C", 0.1667, 0.3333, 0.3902], ["C", 0.3333, 0.6667, 0.3902], ["C", 0.3333, 0.1667, 0.3902], ["C", 0.5, 0.5, 0.3902], ["C", 0.6667, 0.8333, 0.3902], ["C", 0.5, 1.0, 0.3902], ["C", 0.6667, 0.3333, 0.3902], ["C", 0.8333, 0.6667, 0.3902], ["C", 0.8333, 0.1667, 0.3902], ["Si", 1.0, 0.5, 0.3517], ["Si", 0.1667, 0.8333, 0.3517], ["Si", 0.0, 0.0, 0.3517], ["Si", 0.1667, 0.3333, 0.3517], ["Si", 0.3333, 0.6667, 0.3517], ["Si", 0.3333, 0.1667, 0.3517], ["Si", 0.5, 0.5, 0.3517], ["Si", 0.6667, 0.8333, 0.3517], ["Si", 0.5, 1.0, 0.3517], ["Si", 0.6667, 0.3333, 0.3517], ["Si", 0.8333, 0.6667, 0.3517], ["Si", 0.8333, 0.1667, 0.3517], ["C", 0.1667, 0.6667, 0.3389], ["C", 0.3333, 0.0, 0.3389], ["C", 0.1667, 0.1667, 0.3389], ["C", 0.3333, 0.5, 0.3389], ["C", 0.5, 0.8333, 0.3389], ["C", 0.5, 0.3333, 0.3389], ["C", 0.6667, 0.6667, 0.3389], ["C", 0.8333, 0.0, 0.3389], ["C", 0.6667, 0.1667, 0.3389], ["C", 0.8333, 0.5, 0.3389], ["C", 0.0, 0.8333, 0.3389], ["C", 0.0, 0.3333, 0.3389], ["H", 0.1667, 0.6667, 0.3172], ["H", 0.3333, 0.0, 0.3172], ["H", 0.1667, 0.1667, 0.3172], ["H", 0.3333, 0.5, 0.3172], ["H", 0.5, 0.8333, 0.3172], ["H", 0.5, 0.3333, 0.3172], ["H", 0.6667, 0.6667, 0.3172], ["H", 0.8333, 0.0, 0.3172], ["H", 0.6667, 0.1667, 0.3172], ["H", 0.8333, 0.5, 0.3172], ["H", 0.0, 0.8333, 0.3172], ["H", 0.0, 0.3333, 0.3172], ["Si", 0.998, 0.4989, 0.9992], ["Si", 0.1713, 0.83, 0.0006], ["Si", 0.007, 0.001, 0.9964], ["Si", 0.1676, 0.3353, 0.9979], ["Si", 0.3322, 0.6677, 0.0018], ["Si", 0.341, 0.1666, 0.9984], ["Si", 0.5023, 0.5022, 0.9981], ["Si", 0.6669, 0.8322, 0.9975], ["Si", 0.5048, 0.0007, 0.0004], ["Si", 0.6675, 0.334, 0.0095], ["Si", 0.8329, 0.6695, 0.9982], ["Si", 0.8343, 0.1652, 0.0011], ["C", 0.1645, 0.6631, 0.0137], ["C", 0.3369, 0.9992, 0.0122], ["C", 0.1718, 0.1687, 0.0109], ["C", 0.335, 0.501, 0.0118], ["C", 0.5019, 0.8343, 0.0127], ["C", 0.5008, 0.3353, 0.0131], ["C", 0.6674, 0.6675, 0.0119], ["C", 0.8365, 0.9988, 0.0111], ["C", 0.6682, 0.1662, 0.0142], ["C", 0.8341, 0.5023, 0.013], ["C", 0.0037, 0.8332, 0.0112], ["C", 1.0, 0.3329, 0.0122], ["Si", 0.166, 0.6656, 0.0514], ["Si", 0.3332, 0.9993, 0.0508], ["Si", 0.1671, 0.1665, 0.0497], ["Si", 0.3339, 0.5002, 0.0504], ["Si", 0.5003, 0.8332, 0.0509], ["Si", 0.499, 0.3341, 0.0519], ["Si", 0.6666, 0.6674, 0.0502], ["Si", 0.8349, 0.9994, 0.05], ["Si", 0.6667, 0.1656, 0.0525], ["Si", 0.8341, 0.5015, 0.0519], ["Si", 0.0005, 0.834, 0.0501], ["Si", 0.0008, 0.3331, 0.0506], ["C", 0.1667, 0.5, 0.0638], ["C", 0.3333, 0.8333, 0.0638], ["C", 0.1667, 1.0, 0.0638], ["C", 0.3333, 0.3333, 0.0638], ["C", 0.5, 0.6667, 0.0638], ["C", 0.5, 0.1667, 0.0638], ["C", 0.6667, 0.5, 0.0638], ["C", 0.8333, 0.8333, 0.0638], ["C", 0.6667, 1.0, 0.0638], ["C", 0.8333, 0.3333, 0.0638], ["C", 0.0, 0.6667, 0.0638], ["C", 0.0, 0.1667, 0.0638], ["Si", 0.1667, 0.5, 0.1022], ["Si", 0.3333, 0.8333, 0.1022], ["Si", 0.1667, 1.0, 0.1022], ["Si", 0.3333, 0.3333, 0.1022], ["Si", 0.5, 0.6667, 0.1022], ["Si", 0.5, 0.1667, 0.1022], ["Si", 0.6667, 0.5, 0.1022], ["Si", 0.8333, 0.8333, 0.1022], ["Si", 0.6667, 1.0, 0.1022], ["Si", 0.8333, 0.3333, 0.1022], ["Si", 0.0, 0.6667, 0.1022], ["Si", 0.0, 0.1667, 0.1022], ["C", 0.1667, 0.6667, 0.115], ["C", 0.3333, 0.0, 0.115], ["C", 0.1667, 0.1667, 0.115], ["C", 0.3333, 0.5, 0.115], ["C", 0.5, 0.8333, 0.115], ["C", 0.5, 0.3333, 0.115], ["C", 0.6667, 0.6667, 0.115], ["C", 0.8333, 0.0, 0.115], ["C", 0.6667, 0.1667, 0.115], ["C", 0.8333, 0.5, 0.115], ["C", 0.0, 0.8333, 0.115], ["C", 0.0, 0.3333, 0.115], ["Si", 0.1667, 0.6667, 0.1533], ["Si", 0.3333, 0.0, 0.1533], ["Si", 0.1667, 0.1667, 0.1533], ["Si", 0.3333, 0.5, 0.1533], ["Si", 0.5, 0.8333, 0.1533], ["Si", 0.5, 0.3333, 0.1533], ["Si", 0.6667, 0.6667, 0.1533], ["Si", 0.8333, 0.0, 0.1533], ["Si", 0.6667, 0.1667, 0.1533], ["Si", 0.8333, 0.5, 0.1533], ["Si", 0.0, 0.8333, 0.1533], ["Si", 0.0, 0.3333, 0.1533], ["C", 1.0, 0.5, 0.166], ["C", 0.1667, 0.8333, 0.166], ["C", 0.0, 0.0, 0.166], ["C", 0.1667, 0.3333, 0.166], ["C", 0.3333, 0.6667, 0.166], ["C", 0.3333, 0.1667, 0.166], ["C", 0.5, 0.5, 0.166], ["C", 0.6667, 0.8333, 0.166], ["C", 0.5, 1.0, 0.166], ["C", 0.6667, 0.3333, 0.166], ["C", 0.8333, 0.6667, 0.166], ["C", 0.8333, 0.1667, 0.166], ["Si", 1.0, 0.5, 0.2044], ["Si", 0.1667, 0.8333, 0.2044], ["Si", 0.0, 0.0, 0.2044], ["Si", 0.1667, 0.3333, 0.2044], ["Si", 0.3333, 0.6667, 0.2044], ["Si", 0.3333, 0.1667, 0.2044], ["Si", 0.5, 0.5, 0.2044], ["Si", 0.6667, 0.8333, 0.2044], ["Si", 0.5, 1.0, 0.2044], ["Si", 0.6667, 0.3333, 0.2044], ["Si", 0.8333, 0.6667, 0.2044], ["Si", 0.8333, 0.1667, 0.2044], ["C", 0.1667, 0.6667, 0.2172], ["C", 0.3333, 0.0, 0.2172], ["C", 0.1667, 0.1667, 0.2172], ["C", 0.3333, 0.5, 0.2172], ["C", 0.5, 0.8333, 0.2172], ["C", 0.5, 0.3333, 0.2172], ["C", 0.6667, 0.6667, 0.2172], ["C", 0.8333, 0.0, 0.2172], ["C", 0.6667, 0.1667, 0.2172], ["C", 0.8333, 0.5, 0.2172], ["C", 0.0, 0.8333, 0.2172], ["C", 0.0, 0.3333, 0.2172], ["H", 0.1667, 0.6667, 0.2389], ["H", 0.3333, 0.0, 0.2389], ["H", 0.1667, 0.1667, 0.2389], ["H", 0.3333, 0.5, 0.2389], ["H", 0.5, 0.8333, 0.2389], ["H", 0.5, 0.3333, 0.2389], ["H", 0.6667, 0.6667, 0.2389], ["H", 0.8333, 0.0, 0.2389], ["H", 0.6667, 0.1667, 0.2389], ["H", 0.8333, 0.5, 0.2389], ["H", 0.0, 0.8333, 0.2389], ["H", 0.0, 0.3333, 0.2389], ["B", 0.2545, 0.7432, 0.9535], ["Ba", 0.2788, 0.5716, 0.7677], ["O", 0.6566, 0.7591, 0.7152], ["O", 0.5444, 0.8508, 0.8604], ["O", 0.3192, 0.6787, 0.9682], ["O", 0.979, 0.4692, 0.7659], ["O", 0.8082, 0.6763, 0.5906], ["B", 0.6054, 0.0448, 0.7767], ["O", 0.8281, 0.6584, 0.9657], ["O", 0.529, 0.1509, 0.8559], ["O", 0.6799, 0.1562, 0.9286], ["O", 0.5399, 0.0224, 0.967], ["O", 0.2371, 0.0234, 0.8954], ["O", 0.5253, 0.0268, 0.5889], ["O", 0.6695, 0.1532, 0.628], ["O", 0.663, 0.2955, 0.5894], ["O", 0.5184, 0.6626, 0.7918], ["O", 0.3343, 0.5035, 0.6278], ["Ba", 0.4855, 0.8301, 0.6239], ["B", 0.6096, 0.2737, 0.8406], ["O", 0.9807, 0.5031, 0.967], ["B", 0.9928, 0.9206, 0.8218], ["Ba", 0.5371, 0.6137, 0.8414], ["O", 0.2525, 0.7591, 0.7367], ["O", 0.9536, 0.4449, 0.6699], ["B", 0.0092, 0.6008, 0.7771], ["O", 0.2576, 0.7391, 0.9264], ["Ba", 0.0173, 0.7898, 0.9282], ["O", 0.6841, 0.8182, 0.5899], ["O", 0.1209, 0.6745, 0.7953], ["O", 0.2505, 0.5433, 0.8501], ["O", 0.1281, 0.9762, 0.8192], ["Ba", 0.4861, 0.6602, 0.9326], ["Ba", 0.522, 0.4848, 0.7178], ["Ba", 0.7047, 0.3906, 0.7848], ["O", 0.9236, 0.6608, 0.7691], ["O", 0.3296, 0.6379, 0.5887], ["O", 0.2711, 0.7385, 0.6684], ["O", 0.3772, 0.1757, 0.9666], ["B", 0.2539, 0.8575, 0.6728], ["B", 0.3285, 0.504, 0.5992], ["O", 0.1142, 0.8419, 0.6735], ["O", 0.3449, 0.1844, 0.5907], ["Ba", 0.4828, 0.8669, 0.7112], ["Ba", 0.0134, 0.6061, 0.7126], ["Ba", 0.2991, 0.1879, 0.8576], ["Ba", 0.8709, 0.8786, 0.6802], ["Ba", 0.2239, 0.1953, 0.9342], ["Ba", 0.998, 0.629, 0.6273], ["Ba", 0.2057, 0.4526, 0.673], ["Ba", 0.6918, 0.4197, 0.9427], ["B", 0.6722, 0.1076, 0.9541], ["O", 0.5656, 0.1204, 0.7568], ["Ba", 0.9726, 0.203, 0.7368], ["O", 0.8583, 0.8709, 0.8238], ["B", 0.7554, 0.7579, 0.6044], ["O", 0.1961, 0.818, 0.9671], ["O", 0.8044, 0.1633, 0.9679], ["O", 0.7508, 0.3112, 0.8324], ["O", 0.7866, 0.1514, 0.5869], ["O", 0.2005, 0.3696, 0.5883], ["Ba", 0.5285, 0.3954, 0.6231], ["Ba", 0.1686, 0.0232, 0.6224], ["Ba", 0.9677, 0.5002, 0.8613], ["O", 0.7377, 0.0549, 0.7752], ["O", 0.0904, 0.359, 0.8811], ["O", 0.056, 0.1393, 0.6673], ["B", 0.6495, 0.2014, 0.7338], ["O", 0.9939, 0.4805, 0.5911], ["O", 0.479, 0.3536, 0.6755], ["O", 0.5549, 0.359, 0.831], ["O", 0.7052, 0.1398, 0.7171], ["O", 0.0358, 0.0061, 0.7366], ["O", 0.0225, 0.9997, 0.9638], ["O", 0.5071, 0.982, 0.7967], ["Ba", 0.7262, 0.0531, 0.8346], ["O", 0.7615, 0.7624, 0.6317], ["Ba", 0.9759, 0.2467, 0.6211], ["Ba", 0.7581, 0.8117, 0.7657], ["O", 0.6589, 0.3323, 0.7299], ["O", 0.5006, 0.4902, 0.9652], ["O", 0.1605, 0.3431, 0.9653], ["Ba", 0.9868, 0.3559, 0.9304], ["B", 0.2291, 0.4465, 0.8712], ["B", 0.6602, 0.1588, 0.5995], ["O", 0.6529, 0.8276, 0.9651], ["O", 0.8776, 0.5325, 0.9041], ["O", 0.4673, 0.5134, 0.5873], ["O", 0.9956, 0.0221, 0.5904], ["Ba", 0.67, 0.2566, 0.6733], ["O", 0.1632, 0.8291, 0.5918], ["Ba", 0.2429, 0.132, 0.697], ["O", 0.3752, 0.992, 0.6768], ["Ba", 0.1969, 0.919, 0.7659], ["Ba", 0.3346, 0.802, 0.8314], ["Ba", 0.4502, 0.9828, 0.9011], ["O", 0.2479, 0.4037, 0.7242], ["O", 0.3452, 0.4346, 0.8811]]}, "definitions": "The barrier for holes is the channel's valence edge less the insulator's, and that for electrons is the insulator's conduction edge less the channel's. By our own rule, the glass's valence edge passes over one filled level for every 20 anions, which in oxides usually puts it 0.2 to 0.7 eV under the highest, and with nitrogen can put it further. Its conduction edge passes over up to as many empty levels that are spread over fewer than ten atoms.", "run_times": ["r²SCAN and HSE06 on the channel's crystal (8 atoms): 8 s on 16 vCPUs (Intel Xeon).", "melt, quench and vibrations of the glass with PET-MAD, 6 runs (101 atoms): 914 to 1,956 s each on 4 vCPUs (AMD EPYC, Intel Xeon).", "r²SCAN relaxation of the glass in the DFT code, 6 runs (101 atoms): 551 to 1,514 s each on 16 vCPUs (Intel Xeon).", "levels of the glass in the DFT code, once with HSE06 and twice with dielectric-dependent PBE0, 6 runs (101 atoms): 337 to 526 s each on 16 vCPUs (Intel Xeon).", "melt and quench of the insulator on the channel with PET-MAD, 10 runs (266 atoms): 547 to 7,737 s each on 16 vCPUs (AMD EPYC, Intel Xeon).", "r²SCAN relaxation of the stack in the DFT code, 10 runs (362 atoms): 236 to 728 s each on 16 vCPUs (Intel Xeon)."]}